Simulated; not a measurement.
{"material": "NiAl(110) on TaN-ended Ta₂N(−12−11) (ε-Fe₂N structure)", "family": "metal films on conducting carbides and nitrides", "design": {"metal": "NiAl(110)", "substrate": "Ta2N(-12-11):TaN"}, "interface": "NiAl(110) on TaN-ended Ta₂N(−12−11) (ε-Fe₂N structure)", "metal_structure": "caesium chloride", "model": "A clean film on a clean face, at 0 K. It is strained to a common cell with at least six of its atoms to a layer, and never to a smaller one or a multiple of that, even where the two lattices match, so it usually meets the face at many different sites. The work of adhesion is the work to part them, or twice the metal's surface energy if that is less. The contact angle follows from it by the Young–Dupré equation.", "method": "r²SCAN+rVV10 with PAW at 450 eV, in the DFT code. The learned potential PET-MAD searched for the face's reconstruction and the film's placing, and DFT relaxed the lowest that it found, with the ceramic's lower half held and the film's outer layers rigid. There is no dipole correction. The metal's surface energy is for the film's own strain, by r²SCAN+rVV10, with its own PAW datasets and a smooth cutoff centred on 480 eV. The crystal was strained in the plane as the film is, and its planes' spacing was relaxed. A slab of eight such planes, with one cell in the plane and so no room to reconstruct, was relaxed, and counted from that crystal. With no strain that method gives 2.00 J/m², against 2.00 at 450 eV in the DFT code. Each material's crystal, the ceramic's surface energy and an insulator's band edges were calculated once beforehand, and aren't among this design's timed runs. The crystals and edges are from the DFT code, and a surface energy whose method isn't given above is from the DFT code.", "check_against_measurements": {"summary": "The work of adhesion was compared with published wetting, mostly read at second hand (Samsonov 1980, Xiao 1996, Nicholas 1998, Frage 2002, and others). Nearly all is of liquid drops, whose works were divided by 0.78, the median ratio of the liquids' measured tensions to the calculated surface energies. Only six pairs on these crystals were scored, too few for a verdict. Changes between Ag, Cu, Co and Ni on TiN were 0.89 J/m² off, against 1.68 for predicting none. The one change of substrate was 2.7 J/m² off, against a single doubtful angle for Co on ZrN, so the least change is supported only for a change of metal. On TiN and TiC, Ag, Cu, Co and Sn came out 0.5 to 1.2 J/m² too high. Pairs that reacted in the laboratory or were disputed were left out, though some are allowed here, such as Co on TiC. The angle was not scored, and the height is unchecked. Those six are all on the rock salt structure. Two that were found later, Cu on Mo₂C and Ag on Ti₂SnC, were missed by 0.1 and 0.2 J/m². The second was calculated to wet fully, so its value is just twice silver's surface energy. The other structures are unchecked, as are films of Sb, Bi and compounds.", "properties": {"work of adhesion": {"bar": "missed, with an error in a change of 1.30 J/m² where at most 0.45 was allowed, on 4 independent changes where 8 were needed", "least_change_taken_as_resolved": "1.5 J/m²"}}}, "warnings": ["This face's ending names its highest atoms, or an ionic crystal's highest cation, which needn't make up its whole outer plane.", "The film is perfectly ordered, and none of its elements is let gather at a face. Its contact angle is only formal."], "caution": "Some of these results are doubtful; see the notes after them.", "work_of_adhesion_J_per_m2": 3.48, "work_to_part_J_per_m2": 3.48, "work_to_part_before_sides_relax_J_per_m2": 4.12, "work_to_part_by_PET_MAD_J_per_m2": 3.07, "given_back_as_sides_relax_J_per_m2": {"film": 0.27, "ceramic": 0.37}, "contact_angle_degrees": 47, "metal_surface_energy_J_per_m2": 2.07, "ceramic_surface_energy_mean_of_both_faces_J_per_m2": 2.78, "first_layer_above_highest_ceramic_atom_angstrom": 2.12, "first_layer_to_nearest_ceramic_atom": {"Al–Ta": {"least_angstrom": 2.67, "mean_angstrom": 2.8, "film_atoms": 8, "film_atoms_near_the_least": 7, "near_means_within_angstrom": 0.35}, "Al–N": {"least_angstrom": 2.14, "mean_angstrom": 3.12, "film_atoms": 8, "film_atoms_near_the_least": 2, "near_means_within_angstrom": 0.35}, "Ni–Ta": {"least_angstrom": 2.41, "mean_angstrom": 2.56, "film_atoms": 8, "film_atoms_near_the_least": 7, "near_means_within_angstrom": 0.35}, "Ni–N": {"least_angstrom": 2.85, "mean_angstrom": 3.23, "film_atoms": 8, "film_atoms_near_the_least": 4, "near_means_within_angstrom": 0.35}}, "in_the_top_angstrom_of_a_cell_of_the_bare_face": "2 N and 6 Ta", "area_angstrom2": 102.1, "film_principal_strains": [0.0783, 0.0253], "angle_as_laid_between_film_shortest_in_plane_bond_and_face_shortest_repeat_degrees": 9.6, "k_mesh": [4, 2, 1], "crystals": ["Ta₂N is indexed in P-31m, with a = 5.279 Å, c = 4.921 Å, as DFT relaxed it. It started from the Materials Project's entry mp-1079438, which PET-MAD relaxed first.", "NiAl is indexed in Pm-3m, with a = 2.857 Å, as DFT relaxed it. It started from the Crystallography Open Database's entry 9008802, which PET-MAD relaxed first."], "structure_relaxed_by_PET_MAD": {"cell_angstrom": [[7.217, 0.0, 0.0], [-2.849, 14.149, 0.0], [0.0, 0.0, 27.299]], "elements": ["Ta", "Ta", "Ta", "Ta", "Ta", "Ta", "N", "N", "N", "N", "Ta", "Ta", "Ta", "Ta", "Ta", "Ta", "N", "N", "Ta", "Ta", "Ta", "Ta", "Ta", "Ta", "N", "N", "N", "N", "Ta", "Ta", "Ta", "Ta", "Ta", "Ta", "N", "N", "Ta", "Ta", "Ta", "Ta", "Ta", "Ta", "N", "N", "N", "N", "Ta", "Ta", "Ta", "Ta", "Ta", "Ta", "N", "N", "Ta", "Ta", "Ta", "Ta", "Ta", "Ta", "N", "N", "N", "N", "Ta", "Ta", "Ta", "Ta", "Ta", "Ta", "N", "N", "Al", "Al", "Al", "Al", "Al", "Al", "Al", "Al", "Ni", "Ni", "Ni", "Ni", "Ni", "Ni", "Ni", "Ni", "Al", "Al", "Al", "Al", "Al", "Al", "Al", "Al", "Ni", "Ni", "Ni", "Ni", "Ni", "Ni", "Ni", "Ni", "Al", "Al", "Al", "Al", "Al", "Al", "Al", "Al", "Ni", "Ni", "Ni", "Ni", "Ni", "Ni", "Ni", "Ni", "Al", "Al", "Al", "Al", "Al", "Al", "Al", "Al", "Ni", "Ni", "Ni", "Ni", "Ni", "Ni", "Ni", "Ni"], "positions_angstrom": [[-0.82, 12.615, 13.597], [0.41, 5.461, 13.575], [4.515, 10.297, 13.68], [5.647, 3.194, 13.609], [2.382, 7.774, 13.62], [3.823, 0.805, 13.587], [4.259, 12.374, 13.514], [5.543, 5.274, 13.304], [0.336, 7.567, 13.311], [1.745, 0.558, 13.505], [0.18, 9.751, 13.366], [1.345, 2.648, 13.36], [2.099, 12.191, 13.281], [3.42, 5.11, 13.45], [5.448, 7.394, 13.307], [6.825, 0.321, 13.266], [3.934, 8.652, 12.413], [5.331, 1.537, 12.31], [2.446, 9.849, 11.372], [3.794, 2.779, 11.346], [4.341, 12.206, 11.3], [5.715, 5.121, 11.233], [0.495, 7.505, 11.241], [1.881, 0.436, 11.285], [0.297, 9.642, 11.199], [1.663, 2.571, 11.181], [2.205, 11.984, 11.146], [3.583, 4.918, 11.222], [1.991, 14.126, 10.95], [3.436, 7.066, 10.982], [-1.852, 9.386, 10.974], [-0.468, 2.326, 10.954], [0.072, 11.755, 10.976], [1.484, 4.691, 10.996], [-1.408, 12.974, 9.962], [0.01, 5.895, 9.944], [5.746, 7.113, 8.975], [7.17, 0.038, 8.975], [0.46, 9.472, 8.974], [1.884, 2.397, 8.974], [2.39, 11.829, 8.974], [3.814, 4.754, 8.974], [2.184, 13.968, 8.788], [3.608, 6.893, 8.788], [-1.678, 9.251, 8.788], [-0.253, 2.177, 8.788], [-1.838, 11.378, 8.619], [-0.414, 4.303, 8.619], [0.067, 13.706, 8.619], [1.492, 6.631, 8.619], [3.411, 9.024, 8.574], [4.836, 1.95, 8.574], [1.892, 10.266, 7.622], [3.317, 3.191, 7.622], [0.38, 11.506, 6.736], [1.805, 4.431, 6.736], [2.372, 13.814, 6.606], [3.796, 6.739, 6.606], [-1.487, 9.098, 6.606], [-0.062, 2.023, 6.606], [-1.685, 11.241, 6.297], [-0.261, 4.166, 6.297], [0.232, 13.583, 6.298], [1.656, 6.509, 6.298], [1.37, 8.58, 6.499], [2.795, 1.505, 6.499], [3.445, 11.113, 6.504], [4.869, 4.039, 6.504], [-1.95, 13.413, 6.347], [-0.525, 6.339, 6.347], [5.266, 7.505, 5.5], [6.69, 0.43, 5.5], [-0.279, 3.849, 15.872], [1.891, 5.811, 15.858], [-0.887, 9.0, 15.823], [4.143, 7.332, 15.815], [1.576, 10.873, 15.714], [-0.991, 14.742, 15.679], [3.961, 12.58, 15.671], [4.316, 2.178, 15.883], [-0.6, 1.262, 15.726], [2.199, 3.397, 15.548], [-0.639, 6.484, 15.96], [4.416, 4.66, 15.903], [1.607, 8.435, 15.947], [-0.882, 11.429, 15.798], [3.911, 9.947, 16.005], [1.463, 13.498, 15.686], [0.741, 2.095, 17.756], [3.087, 3.852, 17.82], [0.523, 7.394, 17.855], [5.43, 5.598, 17.862], [2.828, 9.126, 17.904], [0.318, 12.66, 17.73], [-2.029, 10.92, 17.834], [2.696, 14.43, 17.746], [5.574, 2.939, 17.805], [0.691, 4.767, 17.844], [-1.945, 8.224, 17.849], [3.001, 6.496, 17.863], [0.401, 10.042, 17.8], [-2.096, 13.636, 17.657], [2.762, 11.843, 17.753], [3.119, 1.1, 17.78], [-0.561, 3.841, 19.778], [1.789, 5.609, 19.778], [-0.727, 9.147, 19.778], [4.139, 7.378, 19.778], [1.623, 10.915, 19.778], [-0.894, 14.453, 19.778], [3.973, 12.684, 19.778], [4.306, 2.072, 19.778], [-0.478, 1.188, 19.778], [1.872, 2.956, 19.778], [-0.644, 6.494, 19.778], [4.222, 4.725, 19.778], [1.706, 8.262, 19.778], [-0.81, 11.8, 19.778], [4.056, 10.031, 19.778], [1.54, 13.568, 19.778], [0.697, 2.072, 21.799], [3.047, 3.841, 21.799], [0.531, 7.378, 21.799], [5.398, 5.609, 21.799], [2.881, 9.147, 21.799], [0.365, 12.684, 21.799], [-1.985, 10.915, 21.799], [2.715, 14.453, 21.799], [5.481, 2.956, 21.799], [0.614, 4.725, 21.799], [-1.902, 8.262, 21.799], [2.964, 6.494, 21.799], [0.448, 10.031, 21.799], [-2.069, 13.568, 21.799], [2.798, 11.8, 21.799], [3.13, 1.188, 21.799]]}, "structure_relaxed_by_DFT": {"cell_angstrom": [[7.217, 0.0, 0.0], [-2.849, 14.149, 0.0], [0.0, 0.0, 27.299]], "elements": ["Ta", "Ta", "Ta", "Ta", "Ta", "Ta", "N", "N", "N", "N", "Ta", "Ta", "Ta", "Ta", "Ta", "Ta", "N", "N", "Ta", "Ta", "Ta", "Ta", "Ta", "Ta", "N", "N", "N", "N", "Ta", "Ta", "Ta", "Ta", "Ta", "Ta", "N", "N", "Ta", "Ta", "Ta", "Ta", "Ta", "Ta", "N", "N", "N", "N", "Ta", "Ta", "Ta", "Ta", "Ta", "Ta", "N", "N", "Ta", "Ta", "Ta", "Ta", "Ta", "Ta", "N", "N", "N", "N", "Ta", "Ta", "Ta", "Ta", "Ta", "Ta", "N", "N", "Al", "Al", "Al", "Al", "Al", "Al", "Al", "Al", "Ni", "Ni", "Ni", "Ni", "Ni", "Ni", "Ni", "Ni", "Al", "Al", "Al", "Al", "Al", "Al", "Al", "Al", "Ni", "Ni", "Ni", "Ni", "Ni", "Ni", "Ni", "Ni", "Al", "Al", "Al", "Al", "Al", "Al", "Al", "Al", "Ni", "Ni", "Ni", "Ni", "Ni", "Ni", "Ni", "Ni", "Al", "Al", "Al", "Al", "Al", "Al", "Al", "Al", "Ni", "Ni", "Ni", "Ni", "Ni", "Ni", "Ni", "Ni"], "positions_angstrom": [[-0.809, 12.589, 13.554], [0.394, 5.449, 13.518], [4.531, 10.294, 13.628], [5.62, 3.193, 13.6], [2.362, 7.795, 13.605], [3.843, 0.761, 13.559], [4.239, 12.379, 13.5], [5.519, 5.276, 13.309], [0.321, 7.587, 13.302], [1.748, 0.552, 13.491], [0.141, 9.737, 13.31], [1.374, 2.654, 13.337], [2.099, 12.193, 13.241], [3.411, 5.131, 13.377], [5.437, 7.39, 13.278], [6.838, 0.326, 13.256], [3.914, 8.653, 12.391], [5.335, 1.537, 12.31], [2.439, 9.851, 11.334], [3.798, 2.783, 11.316], [4.343, 12.229, 11.277], [5.723, 5.125, 11.232], [0.486, 7.495, 11.232], [1.885, 0.433, 11.27], [0.297, 9.648, 11.162], [1.673, 2.576, 11.174], [2.202, 11.98, 11.137], [3.574, 4.919, 11.187], [1.973, 14.136, 10.935], [3.396, 7.069, 10.966], [-1.865, 9.416, 10.956], [-0.474, 2.355, 10.951], [0.074, 11.756, 10.94], [1.48, 4.686, 10.948], [-1.402, 12.973, 9.959], [0.012, 5.889, 9.933], [5.746, 7.113, 8.975], [7.17, 0.038, 8.975], [0.46, 9.472, 8.974], [1.884, 2.397, 8.974], [2.39, 11.829, 8.974], [3.814, 4.754, 8.974], [2.184, 13.968, 8.788], [3.608, 6.893, 8.788], [-1.678, 9.251, 8.788], [-0.253, 2.177, 8.788], [-1.838, 11.378, 8.619], [-0.414, 4.303, 8.619], [0.067, 13.706, 8.619], [1.492, 6.631, 8.619], [3.411, 9.024, 8.574], [4.836, 1.95, 8.574], [1.892, 10.266, 7.622], [3.317, 3.191, 7.622], [0.38, 11.506, 6.736], [1.805, 4.431, 6.736], [2.372, 13.814, 6.606], [3.796, 6.739, 6.606], [-1.487, 9.098, 6.606], [-0.062, 2.023, 6.606], [-1.685, 11.241, 6.297], [-0.261, 4.166, 6.297], [0.232, 13.583, 6.298], [1.656, 6.509, 6.298], [1.37, 8.58, 6.499], [2.795, 1.505, 6.499], [3.445, 11.113, 6.504], [4.869, 4.039, 6.504], [-1.95, 13.413, 6.347], [-0.525, 6.339, 6.347], [5.266, 7.505, 5.5], [6.69, 0.43, 5.5], [-0.282, 3.851, 15.827], [1.872, 5.832, 15.792], [-0.891, 8.972, 15.762], [4.145, 7.327, 15.765], [1.521, 10.898, 15.639], [-1.007, 14.764, 15.629], [3.958, 12.572, 15.618], [4.288, 2.187, 15.817], [-0.582, 1.278, 15.644], [2.164, 3.445, 15.507], [-0.652, 6.456, 15.885], [4.397, 4.656, 15.858], [1.62, 8.466, 15.899], [-0.945, 11.372, 15.72], [3.879, 9.952, 15.925], [1.498, 13.518, 15.65], [0.752, 2.102, 17.671], [3.08, 3.831, 17.747], [0.519, 7.392, 17.762], [5.433, 5.584, 17.784], [2.83, 9.134, 17.831], [0.292, 12.642, 17.624], [-2.05, 10.925, 17.757], [2.709, 14.439, 17.665], [5.566, 2.902, 17.728], [0.691, 4.793, 17.761], [-1.949, 8.215, 17.772], [3.016, 6.477, 17.774], [0.385, 10.047, 17.714], [-2.085, 13.645, 17.57], [2.742, 11.866, 17.67], [3.137, 1.051, 17.696], [-0.562, 3.837, 19.683], [1.788, 5.606, 19.683], [-0.729, 9.143, 19.683], [4.138, 7.374, 19.683], [1.622, 10.912, 19.683], [-0.895, 14.449, 19.683], [3.972, 12.68, 19.683], [4.304, 2.068, 19.683], [-0.479, 1.184, 19.683], [1.871, 2.953, 19.683], [-0.646, 6.49, 19.683], [4.221, 4.721, 19.683], [1.705, 8.259, 19.683], [-0.812, 11.796, 19.683], [4.055, 10.027, 19.683], [1.538, 13.565, 19.683], [0.696, 2.068, 21.704], [3.046, 3.837, 21.704], [0.53, 7.374, 21.704], [5.396, 5.606, 21.704], [2.88, 9.143, 21.704], [0.363, 12.68, 21.704], [-1.987, 10.912, 21.704], [2.714, 14.449, 21.704], [5.479, 2.953, 21.704], [0.613, 4.721, 21.704], [-1.904, 8.259, 21.704], [2.963, 6.49, 21.704], [0.446, 10.027, 21.704], [-2.07, 13.565, 21.704], [2.797, 11.796, 21.704], [3.129, 1.184, 21.704]]}, "notes_on_the_results": {"warnings": ["To fit the cell, the film's area is enlarged by over 5%, and it's strained by over 7% in one direction, far more than a thick film would hold. The metal's surface energy is that strained film's. The comparison with measurements used unstrained ones, so it doesn't test this one.", "The work to part, the contact angle and any cap on the work of adhesion are the strained film's too. A thick film or a drop would shed the strain, and its values would need a less strained cell."]}, "run_times": ["search of a film's placings with PET-MAD (136 atoms): 147 s on 16 vCPUs (AMD EPYC).", "r²SCAN+rVV10 relaxation of a slab, 5 runs (64 to 136 atoms): 69 to 398 s each on 16 vCPUs (AMD EPYC, Intel Xeon).", "r²SCAN+rVV10 relaxation of a metal's crystal and slab, 2 runs (16 atoms): 19 to 76 s each on 16 vCPUs (AMD EPYC, Intel Xeon)."]}